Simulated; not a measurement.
{"formula": "C10H5BrCl2N2", "space_group": "P2_1", "property": "Bader charges", "method": {"name": "r²SCAN+rVV10, with Bader's analysis of the density", "program": "our DFT code", "known_error": "In our tests on over 100 crystals, our DFT code's and VASP's mean charges of an element differed by 0.01 e in the median, and by about 0.3 e at most, in perchlorates, where our DFT code's match a calculation with all the electrons."}, "notes": ["Sites are numbered by element in the order of the structure's list, and are given only where an element's atoms differ by 0.05 e or more.", "A Bader charge is not an oxidation state: in a salt it's usually smaller, and in an alloy it also counts how the atoms share the space.", "Our own script averages the atoms' charges, and gives any maximum of the density on a bond between two like atoms of a non-metal or metalloid to those atoms.", "The remaining notes are on the crystal's structure and ground state.", "In a crystal of molecules, the gap in r²SCAN+rVV10 was typically 35 to 45% narrower than by G₀W₀ in our tests."], "structure": {"cell": {"a": 7.316, "b": 7.191, "c": 10.167, "beta": 106.75}, "sites": [["C", "2a", 0.0183, 0.0082, 0.2314], ["C", "2a", 0.0406, 0.6788, 0.2027], ["C", "2a", 0.1226, 0.8436, 0.2636], ["C", "2a", 0.1434, 0.1894, 0.8861], ["C", "2a", 0.1643, 0.5, 0.8585], ["C", "2a", 0.3174, 0.8413, 0.3612], ["C", "2a", 0.3429, 0.3287, 0.5927], ["C", "2a", 0.3472, 0.8476, 0.5032], ["C", "2a", 0.4654, 0.3401, 0.4107], ["C", "2a", 0.4775, 0.83, 0.3134], ["H", "2a", 0.0786, 0.1387, 0.2771], ["H", "2a", 0.1151, 0.5473, 0.2247], ["H", "2a", 0.2516, 0.6241, 0.8838], ["H", "2a", 0.2154, 0.3226, 0.6265], ["H", "2a", 0.4625, 0.8241, 0.2044], ["N", "2a", 0.246, 0.3421, 0.9169], ["N", "2a", 0.3144, 0.3333, 0.4569], ["Br", "2a", 0.1379, 0.8614, 0.5752], ["Cl", "2a", 0.2524, 0.9855, 0.9617], ["Cl", "2a", 0.4217, 0.3365, 0.2341]], "relaxed_in": "r²SCAN+rVV10", "starting_structure": "a measured one from the Crystallography Open Database"}, "values": {"mean_charges_e": {"C": 0.25, "H": 0.1, "N": -1.29, "Br": -0.01, "Cl": -0.22}, "charges_of_unlike_sites_e": {"C1": -0.02, "C2": 0.02, "C3": -0.01, "C4": 0.71, "C5": 0.55, "C6": 0.02, "C7": 0.55, "C8": -0.05, "C9": 0.75, "C10": 0.0}, "mean_basin_volumes_Å3": {"C": 9.9, "H": 6.1, "N": 15.9, "Br": 32.7, "Cl": 29.8}}, "ground_state": {"method": "r²SCAN+rVV10", "program": "our DFT code", "energy_above_hull_meV_per_atom": 307, "magnetic_order": "none"}, "run_times": {"this_property": ["Our DFT code, r²SCAN+rVV10 single point with Bader charges (40 atoms, 72 k-points): 32 s on 16 vCPUs (AMD EPYC)."]}}